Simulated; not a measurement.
{"formula": "Hf3Ni4Bi4", "space_group": "I-42m", "property": "self-trapping of a carrier as a small polaron", "of": {"carrier": "electron"}, "method": {"name": "r²SCAN supercell at one k-point, searched from several distortions in PBEsol, with the carrier's self-interaction avoided by taking its energy from an orbital of the distorted, neutral cell and its forces from a run with a twentieth of it", "program": "VASP 6.6.1, with our DFT code for the permittivities", "known_error": "In 34 cases in oxides and halides, of which only three were free holes, it agreed with measurement on whether a carrier traps itself."}, "notes": ["A starting distortion around a single atom was calculated for Ni and Hf, and for no other element. The ions of Ni are kept low-spin, and the method hasn't been tested on them.", "Only a few of the crystal's bonds and sites were distorted, so a trap elsewhere isn't ruled out.", "The values leave out spin–orbit coupling.", "The remaining notes are on the crystal's structure and ground state.", "Without spin–orbit coupling, the gap in r²SCAN of a compound of Pb, Bi or Po can be far wider than the real one, as it is in PbTe and Bi₂Te₃."], "values": {"trapping_energy_eV": 0.0}, "structure": {"cell": {"a": 6.18, "c": 12.161}, "sites": [["Hf", "2a", 0, 0, 0], ["Hf", "4d", 0, 0.5, 0.25], ["Ni", "8i", 0.2339, 0.2339, 0.1305], ["Bi", "4c", 0, 0.5, 0], ["Bi", "4e", 0, 0, 0.2686]], "relaxed_in": "r²SCAN", "starting_structure": "a calculated one from the Open Quantum Materials Database"}, "ground_state": {"method": "r²SCAN", "program": "our DFT code", "energy_above_hull_meV_per_atom": 0, "magnetic_order": "none"}, "notes_on_the_results": {"notes": ["The supercell has 55 atoms, and its images lie 11.5 Å apart. In that cell, at one mean-value k-point, away from Γ, VASP relaxed three starting distortions with PBEsol, in which none bound the electron, and then the likeliest of them with r²SCAN. In r²SCAN, at that k-point, the undistorted cell's lowest empty orbital is 57% on Ni, 23% on Bi and 20% on Hf, counting only what lies within spheres about the atoms, which would miss much of it if it is s-like.", "No self-trapped electron was found. From the likeliest starting structure it spread too far to count as localised in both functionals, even when the forces that it exerts on the atoms were artificially increased. So the trapping energy is given as 0. A large polaron, wider than the cell, isn't ruled out."]}, "run_times": {"this_property": ["Our DFT code, r²SCAN single point (11 atoms, 36 k-points): 15 s on 4 vCPUs (Intel Xeon).", "Our DFT code, r²SCAN DFPT Γ-point phonons, permittivity and Born charges with their ground state (11 atoms, 5×5×5 k-mesh, 7×7×7 k-mesh for the density and further k-points of its own for the field's response): 3.6 min on 16 vCPUs (Intel Xeon)."]}}